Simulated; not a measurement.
{"formula": "PtTe5", "space_group": "C2/m", "property": "optical response and colour of a metal", "method": {"name": "r²SCAN+rVV10", "program": "dft", "known_error": "In our tests on 21 metals, its reflectance near 633 nm missed the measured one by 4 percentage points in the median, but by 19 to 28 in copper, TiN and AuAl₂, and in an earlier test by 38 in VN."}, "notes": ["The spectrum is that of independent particles, without local fields or spin–orbit coupling. The free electrons' damping isn't calculated, but taken as 0.1 eV. The transitions between bands are smeared by 0.1 eV, and their lifetimes, which would smooth peaks and dips, are left out.", "A reflectance is a flat surface's at normal incidence, and the colour is that of its mirror reflection in daylight. They and ε are means over polarisations. The film is free-standing and has that mean ε, and the sunlight is AM1.5G. The sphere is far smaller than the wavelength, and a value for a range is a mean over photon energy.", "The lowest plasmon is taken as the first energy at which ε₁ rises through zero with an ε₂ under 2, or under 5 if that zero is sharp. The strongest peak of energy loss can lie far higher. Over 8 eV ε₁ often grazes zero, so the plasmon can be many eV wide, and another zero could have counted. Its energy hasn't been tested against measurement."], "caution": "The crystal's structure or ground state is in some doubt; see the notes after the results.", "values": {"unscreened_plasma_energy_of_free_electrons_eV": 4.78, "least_unscreened_plasma_energy_over_polarisations_eV": 2.73, "polarisation_of_plasmon_and_onset": "in the direction in which the crystal conducts best", "lowest_plasmon_eV": 17.88, "interband_onset_eV": null, "reflectance_percent": {"450 nm": 67, "550 nm": 77, "633 nm": 78, "650 nm": 77}, "permittivity_at_633_nm": {"ε1": -21, "ε2": 17}, "interband_ε2": {"0.5 eV": 194, "0.75 eV": 135, "1 eV": 55, "1.25 eV": 28, "1.5 eV": 21, "2 eV": 16, "3 eV": 7.2, "5 eV": 4.4}, "plasmonic_quality_−ε1/ε2_at_633_nm": 1.2, "colour_CIELAB": {"L*": 90, "a*": -2, "b*": 8, "C*": 8}, "sunlight_absorbed_by_an_opaque_piece_percent": 22, "daylight_through_a_10_nm_film_percent": 27, "width_of_hyperbolic_range_eV": 0.0, "absorption_of_a_small_sphere_in_water_um2_per_um3": {"400 to 700 nm": 18, "700 to 1350 nm": 2.7}, "mean_interband_ε2_from_800_to_2500_nm": 80}, "structure": {"cell": {"a": 12.683, "b": 4.068, "c": 7.829, "beta": 121.25}, "sites": [["Pt", "2a", 0, 0, 0], ["Te", "2d", 0, 0.5, 0.5], ["Te", "4i", 0.1614, 0, 0.8579], ["Te", "4i", 0.374, 0, 0.7456]], "relaxed_in": "r²SCAN+rVV10", "starting_structure": "a calculated one from the Alexandria database"}, "ground_state": {"method": "r²SCAN+rVV10", "program": "dft", "energy_above_hull_meV_per_atom": 66, "magnetic_order": "none"}, "notes_on_the_results": {"notes": ["The free electrons' plasma energy is 4.78 eV (7.2 at 25° from a, 3.0 along b and 2.7 at 56° from c). The plasmon is given for light polarised in the direction in which the crystal conducts best. That polarisation's ε₁ first rises through zero at 6.48 eV, but with an ε₂ of 3.8 that is too damped to count as a plasmon. With such a loss a zero counts only if its width is under a fifth of its energy, and this one's width is more than that energy. The lowest zero that is sharp, or has little loss, is the plasmon at 17.88 eV.", "Up to 8 eV, the mean ε₂ of the transitions between bands has a local peak of 5.1 at 6.6 eV. For light polarised in the direction in which the crystal conducts best, the ε₂ of the transitions between bands is already over 1 at 0.3 eV, the lowest energy that is looked at, so no onset is given. A clear window, in which it stays under 1 just above the plasmon, is looked for only where the plasmon lies under 5 eV.", "At 633 nm, by axis, ε is −27 + 12i at 18° from c, −19 + 16i at 49° from a and −16 + 23i along b. Depending on the polarisation, the reflectance runs from 71 to 86%, a contrast of 15 points.", "The absorption of a small sphere of it in water has no strong, clear peak between 0.5 and 5 eV, but rises to 106 μm² per μm³ by 5 eV. The sphere's plasmon needs ε₁ near −3.5 and a small ε₂.", "From 5.22 eV to 7.03 eV, ε₁ is negative for one polarisation and positive for another, and that is the widest of several such stretches. But to count as hyperbolic it has to be larger in size than ε₂ in both, and no such range is 0.05 eV wide. Within that stretch it comes nearest at 5.94 eV, where ε is −1.3 + 3.6i nearly perpendicular to the ab plane and 1.7 + 4.7i along b.", "The remaining notes are on the crystal's structure and ground state.", "Another structure of this formula, one from Alexandria in space group P2/m, lies 28 meV per atom below the crystal."]}, "run_times": {"this_property": ["r²SCAN+rVV10 single point with independent-particle optics (6 atoms, 384 k-points, 53 empty bands): 74 min on 4 vCPUs (AMD EPYC)."]}}